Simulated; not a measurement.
{"material": "amorphous Sc₀.₆Hf₀.₄O₁.₇ on GaN", "family": "amorphous insulators on GaN and silicon carbide", "design": {"channel": "GaN", "host": "Sc", "guest": "Hf", "share": 0.4, "nitrogen": 0}, "what": "one periodic stack of amorphous Sc₀.₆Hf₀.₄O₁.₇ and GaN(0001), with two interfaces", "formula": "Ga120Hf16Sc24H18N120O77", "method": "Quenched from the melt with the learned potential PET-MAD, and partly relaxed in r²SCAN with the channel's inner planes held. The barriers use this stack's line-up, HSE06 edges for the channel, and dielectric-dependent PBE0 edges for the vibrating glass. The channel is two mirrored halves, whose backs are capped with hydrogen and face each other across a gap.", "check_against_measurements": {"summary": "Barriers for holes were compared with 18 photoemission values from three groups, mostly of simple oxides on GaN. A change of insulator within one group's values was 0.63 eV off, against 1.03 eV for predicting no change, but among the metal oxides alone it was hardly better than predicting no change. Barriers for electrons failed the same check (1.6 eV off, no better than no change), and oxynitrides, the interface's own dipole and the other properties are unchecked.", "properties": {"barrier for holes": {"bar": "missed, with an error in a change of 0.63 eV, where 0.5 was allowed and predicting no change gives 1.03", "least_change_taken_as_resolved": "0.65 eV"}}, "failed": {"barrier for electrons": "an error in a change of 1.63 eV, against a bar of 0.50 and 1.60 for predicting no change"}}, "caveats": ["The hybrid's gaps of these glasses can miss those of real films by about 2 eV either way. Silica's is 9.9 eV against a measured 8.9 (Afanas'ev and Stesmans, 2000), and MgO's barriers on GaN are 2.3 eV for holes and 0.1 for electrons, against a measured 1.2 and 2.8 (Supardan and colleagues, 2019)."], "caution": "Some of these results are doubtful; see the notes after them.", "quench_ps": 13.8, "barriers_ev": {"electrons": 1.574, "holes": 1.376}, "r2scan_gap_at_one_k_point_ev": 2.396, "largest_force_left_ev_angstrom": 0.058, "structure_from_learned_potential": {"lattice_angstrom": [[9.567, 5.524, 0.0], [-9.567, 5.524, 0.0], [0.0, 0.0, 44.506]], "sites_fractional": [["Ga", 0.9978, 0.5033, 0.6289], ["Ga", 0.1678, 0.8379, 0.6303], ["Ga", 0.9961, 0.9994, 0.6285], ["Ga", 0.1646, 0.3313, 0.6313], ["Ga", 0.3291, 0.6668, 0.631], ["Ga", 0.33, 0.1679, 0.6314], ["Ga", 0.4978, 0.5022, 0.631], ["Ga", 0.6612, 0.8341, 0.6299], ["Ga", 0.5003, 0.0039, 0.6321], ["Ga", 0.6638, 0.3349, 0.6316], ["Ga", 0.8305, 0.6688, 0.6306], ["Ga", 0.8316, 0.1693, 0.6307], ["N", 0.1653, 0.6699, 0.6157], ["N", 0.3344, 0.0049, 0.6165], ["N", 0.1651, 0.1661, 0.6159], ["N", 0.3296, 0.4996, 0.6166], ["N", 0.4953, 0.8356, 0.6165], ["N", 0.4963, 0.3338, 0.617], ["N", 0.6638, 0.6678, 0.6158], ["N", 0.8292, 0.0013, 0.616], ["N", 0.6651, 0.1696, 0.6164], ["N", 0.8293, 0.5011, 0.6161], ["N", 0.9991, 0.8332, 0.6159], ["N", 0.9999, 0.3356, 0.6162], ["Ga", 0.167, 0.6673, 0.572], ["Ga", 0.334, 0.001, 0.5725], ["Ga", 0.1672, 0.1671, 0.572], ["Ga", 0.3328, 0.4998, 0.5726], ["Ga", 0.4991, 0.8339, 0.5725], ["Ga", 0.4995, 0.3333, 0.5727], ["Ga", 0.6662, 0.6666, 0.5721], ["Ga", 0.8324, 0.0003, 0.572], ["Ga", 0.6663, 0.167, 0.5725], ["Ga", 0.8324, 0.4999, 0.5722], ["Ga", 0.0001, 0.8328, 0.572], ["Ga", 0.0003, 0.3334, 0.5723], ["N", 0.0, 0.5, 0.5577], ["N", 0.1667, 0.8333, 0.5577], ["N", 0.0, 0.0, 0.5577], ["N", 0.1667, 0.3333, 0.5577], ["N", 0.3333, 0.6667, 0.5577], ["N", 0.3333, 0.1667, 0.5577], ["N", 0.5, 0.5, 0.5577], ["N", 0.6667, 0.8333, 0.5577], ["N", 0.5, 0.0, 0.5577], ["N", 0.6667, 0.3333, 0.5577], ["N", 0.8333, 0.6667, 0.5577], ["N", 0.8333, 0.1667, 0.5577], ["Ga", 0.0, 0.5, 0.5137], ["Ga", 0.1667, 0.8333, 0.5137], ["Ga", 0.0, 0.0, 0.5137], ["Ga", 0.1667, 0.3333, 0.5137], ["Ga", 0.3333, 0.6667, 0.5137], ["Ga", 0.3333, 0.1667, 0.5137], ["Ga", 0.5, 0.5, 0.5137], ["Ga", 0.6667, 0.8333, 0.5137], ["Ga", 0.5, 0.0, 0.5137], ["Ga", 0.6667, 0.3333, 0.5137], ["Ga", 0.8333, 0.6667, 0.5137], ["Ga", 0.8333, 0.1667, 0.5137], ["N", 0.1667, 0.6667, 0.4993], ["N", 0.3333, 1.0, 0.4993], ["N", 0.1667, 0.1667, 0.4993], ["N", 0.3333, 0.5, 0.4993], ["N", 0.5, 0.8333, 0.4993], ["N", 0.5, 0.3333, 0.4993], ["N", 0.6667, 0.6667, 0.4993], ["N", 0.8333, 1.0, 0.4993], ["N", 0.6667, 0.1667, 0.4993], ["N", 0.8333, 0.5, 0.4993], ["N", 0.0, 0.8333, 0.4993], ["N", 1.0, 0.3333, 0.4993], ["Ga", 0.1667, 0.6667, 0.4554], ["Ga", 0.3333, 1.0, 0.4554], ["Ga", 0.1667, 0.1667, 0.4554], ["Ga", 0.3333, 0.5, 0.4554], ["Ga", 0.5, 0.8333, 0.4554], ["Ga", 0.5, 0.3333, 0.4554], ["Ga", 0.6667, 0.6667, 0.4554], ["Ga", 0.8333, 1.0, 0.4554], ["Ga", 0.6667, 0.1667, 0.4554], ["Ga", 0.8333, 0.5, 0.4554], ["Ga", 0.0, 0.8333, 0.4554], ["Ga", 1.0, 0.3333, 0.4554], ["N", 0.0, 0.5, 0.441], ["N", 0.1667, 0.8333, 0.441], ["N", 0.0, 0.0, 0.441], ["N", 0.1667, 0.3333, 0.441], ["N", 0.3333, 0.6667, 0.441], ["N", 0.3333, 0.1667, 0.441], ["N", 0.5, 0.5, 0.441], ["N", 0.6667, 0.8333, 0.441], ["N", 0.5, 0.0, 0.441], ["N", 0.6667, 0.3333, 0.441], ["N", 0.8333, 0.6667, 0.441], ["N", 0.8333, 0.1667, 0.441], ["Ga", 0.0, 0.5, 0.397], ["Ga", 0.1667, 0.8333, 0.397], ["Ga", 0.0, 0.0, 0.397], ["Ga", 0.1667, 0.3333, 0.397], ["Ga", 0.3333, 0.6667, 0.397], ["Ga", 0.3333, 0.1667, 0.397], ["Ga", 0.5, 0.5, 0.397], ["Ga", 0.6667, 0.8333, 0.397], ["Ga", 0.5, 0.0, 0.397], ["Ga", 0.6667, 0.3333, 0.397], ["Ga", 0.8333, 0.6667, 0.397], ["Ga", 0.8333, 0.1667, 0.397], ["N", 0.1667, 0.6667, 0.3826], ["N", 0.3333, 1.0, 0.3826], ["N", 0.1667, 0.1667, 0.3826], ["N", 0.3333, 0.5, 0.3826], ["N", 0.5, 0.8333, 0.3826], ["N", 0.5, 0.3333, 0.3826], ["N", 0.6667, 0.6667, 0.3826], ["N", 0.8333, 1.0, 0.3826], ["N", 0.6667, 0.1667, 0.3826], ["N", 0.8333, 0.5, 0.3826], ["N", 0.0, 0.8333, 0.3826], ["N", 1.0, 0.3333, 0.3826], ["H", 0.3333, 1.0, 0.3597], ["H", 0.1667, 0.1667, 0.3597], ["H", 0.3333, 0.5, 0.3597], ["H", 0.5, 0.8333, 0.3597], ["H", 0.6667, 0.6667, 0.3597], ["H", 0.6667, 0.1667, 0.3597], ["H", 0.8333, 0.5, 0.3597], ["H", 0.0, 0.8333, 0.3597], ["H", 1.0, 0.3333, 0.3597], ["Ga", 0.998, 0.4982, 0.9987], ["Ga", 0.1671, 0.8319, 0.9999], ["Ga", 0.0003, 0.9985, 0.0033], ["Ga", 0.1645, 0.3281, 0.0024], ["Ga", 0.33, 0.6612, 0.9986], ["Ga", 0.3336, 0.1635, 0.9993], ["Ga", 0.4974, 0.4972, 0.0002], ["Ga", 0.6637, 0.8296, 0.9995], ["Ga", 0.5004, 0.9958, 0.998], ["Ga", 0.6667, 0.3307, 0.0001], ["Ga", 0.8309, 0.6652, 0.0006], ["Ga", 0.8333, 0.1631, 0.0003], ["N", 0.1651, 0.6642, 0.0135], ["N", 0.3343, 0.9974, 0.0137], ["N", 0.1699, 0.1643, 0.0156], ["N", 0.331, 0.4978, 0.0147], ["N", 0.4943, 0.8288, 0.0139], ["N", 0.4996, 0.3303, 0.0142], ["N", 0.6638, 0.6629, 0.0145], ["N", 0.8311, 0.9966, 0.0151], ["N", 0.6658, 0.1629, 0.0135], ["N", 0.8324, 0.4978, 0.0144], ["N", 0.0006, 0.8304, 0.0149], ["N", 0.9978, 0.3324, 0.0143], ["Ga", 0.1668, 0.6663, 0.0577], ["Ga", 0.3339, 0.9998, 0.0578], ["Ga", 0.1681, 0.1666, 0.059], ["Ga", 0.3336, 0.5007, 0.0584], ["Ga", 0.4989, 0.8328, 0.0577], ["Ga", 0.5, 0.3329, 0.0581], ["Ga", 0.6663, 0.6664, 0.0582], ["Ga", 0.8323, 0.9993, 0.0586], ["Ga", 0.6661, 0.1658, 0.0579], ["Ga", 0.8335, 0.4997, 0.0581], ["Ga", 0.0004, 0.8324, 0.0586], ["Ga", 0.9994, 0.3336, 0.0583], ["N", 0.0, 0.5, 0.0727], ["N", 0.1667, 0.8333, 0.0727], ["N", 0.0, 0.0, 0.0727], ["N", 0.1667, 0.3333, 0.0727], ["N", 0.3333, 0.6667, 0.0727], ["N", 0.3333, 0.1667, 0.0727], ["N", 0.5, 0.5, 0.0727], ["N", 0.6667, 0.8333, 0.0727], ["N", 0.5, 0.0, 0.0727], ["N", 0.6667, 0.3333, 0.0727], ["N", 0.8333, 0.6667, 0.0727], ["N", 0.8333, 0.1667, 0.0727], ["Ga", 0.0, 0.5, 0.1167], ["Ga", 0.1667, 0.8333, 0.1167], ["Ga", 0.0, 0.0, 0.1167], ["Ga", 0.1667, 0.3333, 0.1167], ["Ga", 0.3333, 0.6667, 0.1167], ["Ga", 0.3333, 0.1667, 0.1167], ["Ga", 0.5, 0.5, 0.1167], ["Ga", 0.6667, 0.8333, 0.1167], ["Ga", 0.5, 0.0, 0.1167], ["Ga", 0.6667, 0.3333, 0.1167], ["Ga", 0.8333, 0.6667, 0.1167], ["Ga", 0.8333, 0.1667, 0.1167], ["N", 0.1667, 0.6667, 0.1311], ["N", 0.3333, 1.0, 0.1311], ["N", 0.1667, 0.1667, 0.1311], ["N", 0.3333, 0.5, 0.1311], ["N", 0.5, 0.8333, 0.1311], ["N", 0.5, 0.3333, 0.1311], ["N", 0.6667, 0.6667, 0.1311], ["N", 0.8333, 1.0, 0.1311], ["N", 0.6667, 0.1667, 0.1311], ["N", 0.8333, 0.5, 0.1311], ["N", 0.0, 0.8333, 0.1311], ["N", 1.0, 0.3333, 0.1311], ["Ga", 0.1667, 0.6667, 0.1751], ["Ga", 0.3333, 1.0, 0.1751], ["Ga", 0.1667, 0.1667, 0.1751], ["Ga", 0.3333, 0.5, 0.1751], ["Ga", 0.5, 0.8333, 0.1751], ["Ga", 0.5, 0.3333, 0.1751], ["Ga", 0.6667, 0.6667, 0.1751], ["Ga", 0.8333, 1.0, 0.1751], ["Ga", 0.6667, 0.1667, 0.1751], ["Ga", 0.8333, 0.5, 0.1751], ["Ga", 0.0, 0.8333, 0.1751], ["Ga", 1.0, 0.3333, 0.1751], ["N", 0.0, 0.5, 0.1894], ["N", 0.1667, 0.8333, 0.1894], ["N", 0.0, 0.0, 0.1894], ["N", 0.1667, 0.3333, 0.1894], ["N", 0.3333, 0.6667, 0.1894], ["N", 0.3333, 0.1667, 0.1894], ["N", 0.5, 0.5, 0.1894], ["N", 0.6667, 0.8333, 0.1894], ["N", 0.5, 0.0, 0.1894], ["N", 0.6667, 0.3333, 0.1894], ["N", 0.8333, 0.6667, 0.1894], ["N", 0.8333, 0.1667, 0.1894], ["Ga", 0.0, 0.5, 0.2334], ["Ga", 0.1667, 0.8333, 0.2334], ["Ga", 0.0, 0.0, 0.2334], ["Ga", 0.1667, 0.3333, 0.2334], ["Ga", 0.3333, 0.6667, 0.2334], ["Ga", 0.3333, 0.1667, 0.2334], ["Ga", 0.5, 0.5, 0.2334], ["Ga", 0.6667, 0.8333, 0.2334], ["Ga", 0.5, 0.0, 0.2334], ["Ga", 0.6667, 0.3333, 0.2334], ["Ga", 0.8333, 0.6667, 0.2334], ["Ga", 0.8333, 0.1667, 0.2334], ["N", 0.1667, 0.6667, 0.2478], ["N", 0.3333, 1.0, 0.2478], ["N", 0.1667, 0.1667, 0.2478], ["N", 0.3333, 0.5, 0.2478], ["N", 0.5, 0.8333, 0.2478], ["N", 0.5, 0.3333, 0.2478], ["N", 0.6667, 0.6667, 0.2478], ["N", 0.8333, 1.0, 0.2478], ["N", 0.6667, 0.1667, 0.2478], ["N", 0.8333, 0.5, 0.2478], ["N", 0.0, 0.8333, 0.2478], ["N", 1.0, 0.3333, 0.2478], ["H", 0.3333, 1.0, 0.2707], ["H", 0.1667, 0.1667, 0.2707], ["H", 0.3333, 0.5, 0.2707], ["H", 0.5, 0.8333, 0.2707], ["H", 0.6667, 0.6667, 0.2707], ["H", 0.6667, 0.1667, 0.2707], ["H", 0.8333, 0.5, 0.2707], ["H", 0.0, 0.8333, 0.2707], ["H", 1.0, 0.3333, 0.2707], ["Hf", 0.235, 0.4352, 0.7489], ["Sc", 0.9762, 0.5344, 0.7555], ["Sc", 0.8402, 0.3159, 0.8161], ["O", 0.1258, 0.5063, 0.7242], ["Hf", 0.3048, 0.4526, 0.9321], ["O", 0.6824, 0.7095, 0.7895], ["Sc", 0.6034, 0.2931, 0.7635], ["Sc", 0.8237, 0.5078, 0.9346], ["Hf", 0.4351, 0.3652, 0.8173], ["O", 0.1068, 0.5609, 0.8875], ["O", 0.8889, 0.748, 0.8517], ["O", 0.8258, 0.114, 0.7987], ["O", 0.8332, 0.1912, 0.6718], ["O", 0.1727, 0.5818, 0.7799], ["O", 0.8086, 0.461, 0.8413], ["O", 0.1811, 0.9728, 0.9037], ["Sc", 0.8212, 0.5167, 0.6974], ["O", 0.9765, 0.6804, 0.911], ["O", 0.1372, 0.7856, 0.8554], ["O", 0.0093, 0.0045, 0.962], ["O", 0.6739, 0.3369, 0.9581], ["O", 0.648, 0.8208, 0.6713], ["O", 0.3167, 0.1658, 0.6756], ["O", 0.6538, 0.7033, 0.7219], ["Sc", 0.5702, 0.5704, 0.7551], ["O", 0.384, 0.5052, 0.7894], ["Sc", 0.5505, 0.5629, 0.8869], ["O", 0.3344, 0.6436, 0.8382], ["Sc", 0.6412, 0.3012, 0.8703], ["O", 0.1776, 0.0433, 0.8318], ["O", 0.6116, 0.4504, 0.7895], ["O", 0.3719, 0.3925, 0.7295], ["O", 0.3513, 0.1535, 0.9574], ["Sc", 0.1656, 0.6786, 0.6951], ["Sc", 0.052, 0.8749, 0.7571], ["O", 0.6466, 0.8721, 0.8427], ["Hf", 0.9858, 0.3472, 0.8833], ["O", 0.3929, 0.3731, 0.9054], ["Sc", 0.8077, 0.826, 0.6943], ["O", 0.7461, 0.0794, 0.7334], ["O", 0.9958, 0.5146, 0.9569], ["Hf", 0.303, 0.7715, 0.8644], ["O", 0.5553, 0.1237, 0.7928], ["Hf", 0.3341, 0.7675, 0.7645], ["O", 0.3207, 0.6599, 0.6727], ["O", 0.6687, 0.7584, 0.9], ["O", 0.1944, 0.0214, 0.7249], ["Hf", 0.3461, 0.0076, 0.7004], ["O", 0.6392, 0.8201, 0.9599], ["O", 0.6508, 0.4575, 0.7297], ["Hf", 0.7651, 0.9419, 0.8811], ["Hf", 0.0563, 0.9298, 0.8663], ["Hf", 0.6248, 0.014, 0.8171], ["O", 0.4762, 0.2419, 0.8431], ["Hf", 0.995, 0.1453, 0.9352], ["O", 0.3172, 0.837, 0.7239], ["Sc", 0.6851, 0.1691, 0.7018], ["O", 0.8461, 0.3643, 0.7186], ["O", 0.5099, 0.0323, 0.6736], ["O", 0.8424, 0.6742, 0.9594], ["O", 0.1732, 0.8388, 0.9567], ["O", 0.0631, 0.2392, 0.7269], ["Hf", 0.9065, 0.0985, 0.7551], ["O", 0.659, 0.3502, 0.6734], ["Sc", 0.0003, 0.3487, 0.6936], ["Sc", 0.4855, 0.6619, 0.6951], ["O", 0.306, 0.6325, 0.9562], ["O", 0.9357, 0.961, 0.7277], ["Sc", 0.5334, 0.6968, 0.8165], ["O", 0.8431, 0.158, 0.9582], ["Sc", 0.9521, 0.6161, 0.8682], ["O", 0.6179, 0.9689, 0.903], ["O", 0.0109, 0.0097, 0.7822], ["O", 0.396, 0.6433, 0.7399], ["Sc", 0.5046, 0.3285, 0.9337], ["O", 0.5042, 0.9972, 0.9557], ["O", 0.9991, 0.6708, 0.723], ["O", 0.2502, 0.8925, 0.7805], ["O", 0.3286, 0.8226, 0.9088], ["O", 0.1512, 0.3036, 0.9613], ["O", 0.8658, 0.1459, 0.9011], ["O", 0.1217, 0.3213, 0.9076], ["O", 0.6633, 0.4675, 0.9023], ["Sc", 0.9916, 0.8445, 0.9361], ["O", 0.8134, 0.3807, 0.7776], ["Sc", 0.151, 0.6604, 0.9315], ["O", 0.8294, 0.6762, 0.6722], ["Hf", 0.3461, 0.0042, 0.9292], ["O", 0.556, 0.5503, 0.842], ["O", 0.5187, 0.1676, 0.9083], ["Sc", 0.6909, 0.1451, 0.9272], ["O", 0.3992, 0.6127, 0.9031], ["O", 0.9856, 0.9886, 0.6701], ["O", 0.4634, 0.4648, 0.9594], ["O", 0.0002, 0.5163, 0.6709], ["O", 0.5024, 0.8402, 0.7902], ["Hf", 0.0654, 0.143, 0.8164], ["Sc", 0.7863, 0.6261, 0.8097], ["O", 0.2002, 0.8531, 0.6716], ["Sc", 0.2054, 0.4699, 0.8158], ["O", 0.8221, 0.3545, 0.902], ["Hf", 0.3526, 0.0502, 0.8104], ["O", 0.017, 0.3619, 0.8388], ["O", 0.4226, 0.9458, 0.8403], ["O", 0.7119, 0.1792, 0.8478], ["O", 0.139, 0.2952, 0.6723], ["O", 0.3736, 0.212, 0.786], ["O", 0.9426, 0.6872, 0.7805], ["O", 0.0934, 0.2977, 0.7828], ["O", 0.9503, 0.0373, 0.8515], ["Hf", 0.1191, 0.1232, 0.6988], ["O", 0.5092, 0.1738, 0.7234], ["Sc", 0.4933, 0.3521, 0.6991], ["Sc", 0.5133, 0.7947, 0.9284], ["O", 0.2398, 0.3163, 0.8326], ["O", 0.4892, 0.5014, 0.6726], ["O", 0.9439, 0.959, 0.9055]]}, "structure_after_r2scan": {"lattice_angstrom": [[9.567, 5.524, 0.0], [-9.567, 5.524, 0.0], [0.0, 0.0, 44.506]], "sites_fractional": [["Ga", 0.0, 0.5046, 0.6289], ["Ga", 0.1702, 0.8392, 0.6304], ["Ga", 0.9982, 0.0006, 0.6284], ["Ga", 0.1664, 0.3322, 0.6311], ["Ga", 0.3315, 0.6679, 0.631], ["Ga", 0.3319, 0.1691, 0.6314], ["Ga", 0.5001, 0.5035, 0.6309], ["Ga", 0.6633, 0.8351, 0.6299], ["Ga", 0.5025, 0.0056, 0.6319], ["Ga", 0.666, 0.3361, 0.6316], ["Ga", 0.8326, 0.67, 0.6305], ["Ga", 0.8337, 0.171, 0.6305], ["N", 0.1676, 0.6712, 0.6158], ["N", 0.3364, 0.0063, 0.6165], ["N", 0.167, 0.167, 0.6158], ["N", 0.3317, 0.5007, 0.6166], ["N", 0.4974, 0.8369, 0.6166], ["N", 0.4983, 0.3348, 0.617], ["N", 0.666, 0.6691, 0.6157], ["N", 0.8313, 0.0027, 0.616], ["N", 0.6671, 0.171, 0.6163], ["N", 0.8315, 0.5024, 0.6162], ["N", 0.0014, 0.8345, 0.6159], ["N", 0.002, 0.3371, 0.6161], ["Ga", 0.1673, 0.6675, 0.5721], ["Ga", 0.3342, 0.0012, 0.5726], ["Ga", 0.1675, 0.1672, 0.572], ["Ga", 0.333, 0.5, 0.5726], ["Ga", 0.4994, 0.8341, 0.5726], ["Ga", 0.4997, 0.3334, 0.5727], ["Ga", 0.6665, 0.6668, 0.5722], ["Ga", 0.8326, 0.0004, 0.5721], ["Ga", 0.6665, 0.1672, 0.5725], ["Ga", 0.8326, 0.5001, 0.5723], ["Ga", 0.0003, 0.8329, 0.5721], ["Ga", 0.0005, 0.3337, 0.5723], ["N", 0.0, 0.5, 0.5577], ["N", 0.1667, 0.8333, 0.5577], ["N", 0.0, 0.0, 0.5577], ["N", 0.1667, 0.3333, 0.5577], ["N", 0.3333, 0.6667, 0.5577], ["N", 0.3333, 0.1667, 0.5577], ["N", 0.5, 0.5, 0.5577], ["N", 0.6667, 0.8333, 0.5577], ["N", 0.5, 0.0, 0.5577], ["N", 0.6667, 0.3333, 0.5577], ["N", 0.8333, 0.6667, 0.5577], ["N", 0.8333, 0.1667, 0.5577], ["Ga", 0.0, 0.5, 0.5137], ["Ga", 0.1667, 0.8333, 0.5137], ["Ga", 0.0, 0.0, 0.5137], ["Ga", 0.1667, 0.3333, 0.5137], ["Ga", 0.3333, 0.6667, 0.5137], ["Ga", 0.3333, 0.1667, 0.5137], ["Ga", 0.5, 0.5, 0.5137], ["Ga", 0.6667, 0.8333, 0.5137], ["Ga", 0.5, 0.0, 0.5137], ["Ga", 0.6667, 0.3333, 0.5137], ["Ga", 0.8333, 0.6667, 0.5137], ["Ga", 0.8333, 0.1667, 0.5137], ["N", 0.1667, 0.6667, 0.4993], ["N", 0.3333, 1.0, 0.4993], ["N", 0.1667, 0.1667, 0.4993], ["N", 0.3333, 0.5, 0.4993], ["N", 0.5, 0.8333, 0.4993], ["N", 0.5, 0.3333, 0.4993], ["N", 0.6667, 0.6667, 0.4993], ["N", 0.8333, 1.0, 0.4993], ["N", 0.6667, 0.1667, 0.4993], ["N", 0.8333, 0.5, 0.4993], ["N", 0.0, 0.8333, 0.4993], ["N", 1.0, 0.3333, 0.4993], ["Ga", 0.1667, 0.6667, 0.4554], ["Ga", 0.3333, 1.0, 0.4554], ["Ga", 0.1667, 0.1667, 0.4554], ["Ga", 0.3333, 0.5, 0.4554], ["Ga", 0.5, 0.8333, 0.4554], ["Ga", 0.5, 0.3333, 0.4554], ["Ga", 0.6667, 0.6667, 0.4554], ["Ga", 0.8333, 1.0, 0.4554], ["Ga", 0.6667, 0.1667, 0.4554], ["Ga", 0.8333, 0.5, 0.4554], ["Ga", 0.0, 0.8333, 0.4554], ["Ga", 1.0, 0.3333, 0.4554], ["N", 0.0, 0.5, 0.441], ["N", 0.1667, 0.8333, 0.441], ["N", 0.0, 0.0, 0.441], ["N", 0.1667, 0.3333, 0.441], ["N", 0.3333, 0.6667, 0.441], ["N", 0.3333, 0.1667, 0.441], ["N", 0.5, 0.5, 0.441], ["N", 0.6667, 0.8333, 0.441], ["N", 0.5, 0.0, 0.441], ["N", 0.6667, 0.3333, 0.441], ["N", 0.8333, 0.6667, 0.441], ["N", 0.8333, 0.1667, 0.441], ["Ga", 0.0, 0.5, 0.397], ["Ga", 0.1667, 0.8333, 0.397], ["Ga", 0.0, 0.0, 0.397], ["Ga", 0.1667, 0.3333, 0.397], ["Ga", 0.3333, 0.6667, 0.397], ["Ga", 0.3333, 0.1667, 0.397], ["Ga", 0.5, 0.5, 0.397], ["Ga", 0.6667, 0.8333, 0.397], ["Ga", 0.5, 0.0, 0.397], ["Ga", 0.6667, 0.3333, 0.397], ["Ga", 0.8333, 0.6667, 0.397], ["Ga", 0.8333, 0.1667, 0.397], ["N", 0.1667, 0.6667, 0.3826], ["N", 0.3333, 1.0, 0.3826], ["N", 0.1667, 0.1667, 0.3826], ["N", 0.3333, 0.5, 0.3826], ["N", 0.5, 0.8333, 0.3826], ["N", 0.5, 0.3333, 0.3826], ["N", 0.6667, 0.6667, 0.3826], ["N", 0.8333, 1.0, 0.3826], ["N", 0.6667, 0.1667, 0.3826], ["N", 0.8333, 0.5, 0.3826], ["N", 0.0, 0.8333, 0.3826], ["N", 1.0, 0.3333, 0.3826], ["H", 0.3333, 1.0, 0.3597], ["H", 0.1667, 0.1667, 0.3597], ["H", 0.3333, 0.5, 0.3597], ["H", 0.5, 0.8333, 0.3597], ["H", 0.6667, 0.6667, 0.3597], ["H", 0.6667, 0.1667, 0.3597], ["H", 0.8333, 0.5, 0.3597], ["H", 0.0, 0.8333, 0.3597], ["H", 1.0, 0.3333, 0.3597], ["Ga", 0.9996, 0.4984, 0.9986], ["Ga", 0.1686, 0.8323, 0.9997], ["Ga", 0.0017, 0.9987, 0.003], ["Ga", 0.1663, 0.3283, 0.0021], ["Ga", 0.3313, 0.6613, 0.9986], ["Ga", 0.3354, 0.1637, 0.9992], ["Ga", 0.4987, 0.4971, 0.0001], ["Ga", 0.6648, 0.8295, 0.9994], ["Ga", 0.5021, 0.9959, 0.9979], ["Ga", 0.6684, 0.3312, 0.0], ["Ga", 0.8326, 0.6657, 0.0004], ["Ga", 0.835, 0.1631, 0.0001], ["N", 0.1665, 0.6646, 0.0134], ["N", 0.336, 0.9976, 0.0135], ["N", 0.1714, 0.1644, 0.0155], ["N", 0.3325, 0.4979, 0.0145], ["N", 0.4958, 0.8289, 0.0139], ["N", 0.5011, 0.3305, 0.0141], ["N", 0.6653, 0.6629, 0.0144], ["N", 0.8326, 0.9968, 0.0149], ["N", 0.6674, 0.1631, 0.0134], ["N", 0.8342, 0.4984, 0.0142], ["N", 0.0023, 0.8309, 0.0147], ["N", 0.9996, 0.3325, 0.0141], ["Ga", 0.1669, 0.6664, 0.0577], ["Ga", 0.3341, 0.9998, 0.0577], ["Ga", 0.1682, 0.1666, 0.0589], ["Ga", 0.3337, 0.5006, 0.0583], ["Ga", 0.499, 0.8328, 0.0577], ["Ga", 0.5001, 0.333, 0.058], ["Ga", 0.6664, 0.6663, 0.0581], ["Ga", 0.8325, 0.9994, 0.0585], ["Ga", 0.6663, 0.1658, 0.0578], ["Ga", 0.8336, 0.4998, 0.058], ["Ga", 0.0005, 0.8325, 0.0585], ["Ga", 0.9996, 0.3337, 0.0582], ["N", 0.0, 0.5, 0.0727], ["N", 0.1667, 0.8333, 0.0727], ["N", 0.0, 0.0, 0.0727], ["N", 0.1667, 0.3333, 0.0727], ["N", 0.3333, 0.6667, 0.0727], ["N", 0.3333, 0.1667, 0.0727], ["N", 0.5, 0.5, 0.0727], ["N", 0.6667, 0.8333, 0.0727], ["N", 0.5, 0.0, 0.0727], ["N", 0.6667, 0.3333, 0.0727], ["N", 0.8333, 0.6667, 0.0727], ["N", 0.8333, 0.1667, 0.0727], ["Ga", 0.0, 0.5, 0.1167], ["Ga", 0.1667, 0.8333, 0.1167], ["Ga", 0.0, 0.0, 0.1167], ["Ga", 0.1667, 0.3333, 0.1167], ["Ga", 0.3333, 0.6667, 0.1167], ["Ga", 0.3333, 0.1667, 0.1167], ["Ga", 0.5, 0.5, 0.1167], ["Ga", 0.6667, 0.8333, 0.1167], ["Ga", 0.5, 0.0, 0.1167], ["Ga", 0.6667, 0.3333, 0.1167], ["Ga", 0.8333, 0.6667, 0.1167], ["Ga", 0.8333, 0.1667, 0.1167], ["N", 0.1667, 0.6667, 0.1311], ["N", 0.3333, 1.0, 0.1311], ["N", 0.1667, 0.1667, 0.1311], ["N", 0.3333, 0.5, 0.1311], ["N", 0.5, 0.8333, 0.1311], ["N", 0.5, 0.3333, 0.1311], ["N", 0.6667, 0.6667, 0.1311], ["N", 0.8333, 1.0, 0.1311], ["N", 0.6667, 0.1667, 0.1311], ["N", 0.8333, 0.5, 0.1311], ["N", 0.0, 0.8333, 0.1311], ["N", 1.0, 0.3333, 0.1311], ["Ga", 0.1667, 0.6667, 0.1751], ["Ga", 0.3333, 1.0, 0.1751], ["Ga", 0.1667, 0.1667, 0.1751], ["Ga", 0.3333, 0.5, 0.1751], ["Ga", 0.5, 0.8333, 0.1751], ["Ga", 0.5, 0.3333, 0.1751], ["Ga", 0.6667, 0.6667, 0.1751], ["Ga", 0.8333, 1.0, 0.1751], ["Ga", 0.6667, 0.1667, 0.1751], ["Ga", 0.8333, 0.5, 0.1751], ["Ga", 0.0, 0.8333, 0.1751], ["Ga", 1.0, 0.3333, 0.1751], ["N", 0.0, 0.5, 0.1894], ["N", 0.1667, 0.8333, 0.1894], ["N", 0.0, 0.0, 0.1894], ["N", 0.1667, 0.3333, 0.1894], ["N", 0.3333, 0.6667, 0.1894], ["N", 0.3333, 0.1667, 0.1894], ["N", 0.5, 0.5, 0.1894], ["N", 0.6667, 0.8333, 0.1894], ["N", 0.5, 0.0, 0.1894], ["N", 0.6667, 0.3333, 0.1894], ["N", 0.8333, 0.6667, 0.1894], ["N", 0.8333, 0.1667, 0.1894], ["Ga", 0.0, 0.5, 0.2334], ["Ga", 0.1667, 0.8333, 0.2334], ["Ga", 0.0, 0.0, 0.2334], ["Ga", 0.1667, 0.3333, 0.2334], ["Ga", 0.3333, 0.6667, 0.2334], ["Ga", 0.3333, 0.1667, 0.2334], ["Ga", 0.5, 0.5, 0.2334], ["Ga", 0.6667, 0.8333, 0.2334], ["Ga", 0.5, 0.0, 0.2334], ["Ga", 0.6667, 0.3333, 0.2334], ["Ga", 0.8333, 0.6667, 0.2334], ["Ga", 0.8333, 0.1667, 0.2334], ["N", 0.1667, 0.6667, 0.2478], ["N", 0.3333, 1.0, 0.2478], ["N", 0.1667, 0.1667, 0.2478], ["N", 0.3333, 0.5, 0.2478], ["N", 0.5, 0.8333, 0.2478], ["N", 0.5, 0.3333, 0.2478], ["N", 0.6667, 0.6667, 0.2478], ["N", 0.8333, 1.0, 0.2478], ["N", 0.6667, 0.1667, 0.2478], ["N", 0.8333, 0.5, 0.2478], ["N", 0.0, 0.8333, 0.2478], ["N", 1.0, 0.3333, 0.2478], ["H", 0.3333, 1.0, 0.2707], ["H", 0.1667, 0.1667, 0.2707], ["H", 0.3333, 0.5, 0.2707], ["H", 0.5, 0.8333, 0.2707], ["H", 0.6667, 0.6667, 0.2707], ["H", 0.6667, 0.1667, 0.2707], ["H", 0.8333, 0.5, 0.2707], ["H", 0.0, 0.8333, 0.2707], ["H", 1.0, 0.3333, 0.2707], ["Hf", 0.24, 0.4389, 0.7488], ["Sc", 0.9816, 0.5368, 0.7554], ["Sc", 0.8459, 0.3166, 0.8161], ["O", 0.13, 0.5088, 0.7241], ["Hf", 0.3092, 0.4548, 0.9317], ["O", 0.6896, 0.7129, 0.7897], ["Sc", 0.6087, 0.295, 0.7636], ["Sc", 0.8272, 0.5079, 0.9345], ["Hf", 0.4422, 0.3685, 0.817], ["O", 0.112, 0.5623, 0.8871], ["O", 0.8976, 0.7505, 0.8511], ["O", 0.833, 0.116, 0.7988], ["O", 0.8361, 0.1951, 0.6714], ["O", 0.1787, 0.5856, 0.7798], ["O", 0.8171, 0.463, 0.8414], ["O", 0.1879, 0.9739, 0.9032], ["Sc", 0.8246, 0.5193, 0.6976], ["O", 0.9814, 0.6808, 0.9108], ["O", 0.1465, 0.789, 0.8551], ["O", 0.0128, 0.0055, 0.9618], ["O", 0.6774, 0.3381, 0.9581], ["O", 0.6516, 0.8214, 0.6712], ["O", 0.3196, 0.1677, 0.6754], ["O", 0.6584, 0.7054, 0.7218], ["Sc", 0.5769, 0.5734, 0.7553], ["O", 0.391, 0.5087, 0.7892], ["Sc", 0.557, 0.5652, 0.887], ["O", 0.34, 0.6461, 0.838], ["Sc", 0.6467, 0.3029, 0.8704], ["O", 0.1831, 0.046, 0.8311], ["O", 0.6191, 0.4542, 0.7894], ["O", 0.379, 0.4, 0.7291], ["O", 0.3556, 0.154, 0.9574], ["Sc", 0.1699, 0.6806, 0.6951], ["Sc", 0.061, 0.8805, 0.7578], ["O", 0.6531, 0.8745, 0.8427], ["Hf", 0.99, 0.3484, 0.8832], ["O", 0.3967, 0.3743, 0.9054], ["Sc", 0.8121, 0.8286, 0.6944], ["O", 0.7544, 0.0847, 0.7329], ["O", 0.9998, 0.5149, 0.9568], ["Hf", 0.3114, 0.7746, 0.8645], ["O", 0.5636, 0.1263, 0.7925], ["Hf", 0.3395, 0.7707, 0.7646], ["O", 0.3248, 0.661, 0.6725], ["O", 0.6781, 0.76, 0.8997], ["O", 0.1986, 0.0235, 0.7247], ["Hf", 0.3499, 0.0095, 0.7006], ["O", 0.643, 0.8189, 0.9598], ["O", 0.6553, 0.4597, 0.7295], ["Hf", 0.7712, 0.9428, 0.8811], ["Hf", 0.0637, 0.933, 0.8658], ["Hf", 0.6305, 0.0159, 0.8171], ["O", 0.4835, 0.2443, 0.8425], ["Hf", 0.0, 0.1473, 0.935], ["O", 0.3204, 0.8395, 0.724], ["Sc", 0.689, 0.1725, 0.7015], ["O", 0.8497, 0.3669, 0.7185], ["O", 0.5131, 0.0362, 0.6733], ["O", 0.8477, 0.6749, 0.9592], ["O", 0.1763, 0.8398, 0.9565], ["O", 0.0694, 0.2435, 0.7267], ["Hf", 0.9131, 0.1029, 0.7549], ["O", 0.6627, 0.3517, 0.6733], ["Sc", 0.0037, 0.3503, 0.6938], ["Sc", 0.4892, 0.663, 0.6953], ["O", 0.3098, 0.6349, 0.956], ["O", 0.9415, 0.9663, 0.7274], ["Sc", 0.5403, 0.7, 0.8167], ["O", 0.8469, 0.1581, 0.9581], ["Sc", 0.961, 0.62, 0.8679], ["O", 0.6225, 0.9694, 0.9028], ["O", 0.0188, 0.0147, 0.782], ["O", 0.3996, 0.6476, 0.7398], ["Sc", 0.5078, 0.3295, 0.9338], ["O", 0.5085, 0.9958, 0.9555], ["O", 0.0029, 0.6714, 0.7226], ["O", 0.2554, 0.8968, 0.7805], ["O", 0.3336, 0.8241, 0.909], ["O", 0.1559, 0.3045, 0.9611], ["O", 0.8716, 0.1475, 0.9008], ["O", 0.1266, 0.3249, 0.9073], ["O", 0.6666, 0.4668, 0.9023], ["Sc", 0.9955, 0.8454, 0.9359], ["O", 0.8196, 0.3836, 0.7777], ["Sc", 0.1541, 0.6618, 0.9313], ["O", 0.8318, 0.6777, 0.672], ["Hf", 0.3502, 0.0056, 0.929], ["O", 0.5619, 0.552, 0.842], ["O", 0.5232, 0.1683, 0.9082], ["Sc", 0.6955, 0.1457, 0.9269], ["O", 0.4067, 0.6165, 0.903], ["O", 0.9893, 0.9905, 0.6699], ["O", 0.4665, 0.4656, 0.9593], ["O", 0.0045, 0.518, 0.6708], ["O", 0.5077, 0.8422, 0.7902], ["Hf", 0.0675, 0.1461, 0.8164], ["Sc", 0.7937, 0.6283, 0.8097], ["O", 0.2044, 0.855, 0.6715], ["Sc", 0.2116, 0.4726, 0.8156], ["O", 0.8262, 0.3549, 0.9022], ["Hf", 0.3597, 0.0541, 0.8105], ["O", 0.023, 0.3582, 0.8387], ["O", 0.4291, 0.9482, 0.8401], ["O", 0.7171, 0.1814, 0.8478], ["O", 0.1404, 0.2955, 0.6719], ["O", 0.3843, 0.216, 0.7855], ["O", 0.9494, 0.6904, 0.7803], ["O", 0.0978, 0.3019, 0.7824], ["O", 0.9545, 0.037, 0.8514], ["Hf", 0.1222, 0.1247, 0.6987], ["O", 0.5138, 0.1766, 0.7232], ["Sc", 0.4976, 0.3544, 0.699], ["Sc", 0.5158, 0.7975, 0.929], ["O", 0.2461, 0.3176, 0.8314], ["O", 0.4941, 0.5035, 0.6724], ["O", 0.9523, 0.9623, 0.9052]]}, "definitions": "The barrier for holes is the channel's valence edge less the insulator's, and that for electrons is the insulator's conduction edge less the channel's. By our own rule, the glass's valence edge passes over one filled level for every 20 anions, which in oxides usually puts it 0.2 to 0.7 eV under the highest, and with nitrogen can put it further. Its conduction edge passes over up to as many empty levels that are spread over fewer than ten atoms.", "notes_on_the_results": {"known_limit": "Against 12 measured cases on GaN and SiC, ten of this method's conduction edges were within about 0.8 eV, as often high as low. MgO's was about 3 eV too low, and that of an oxide of Al and Ti 1.5 eV too high. So a change in the barrier for electrons between insulators was no better than predicting none. "}, "run_times": ["r²SCAN and HSE06 on the channel's crystal (4 atoms): 11 s on 16 vCPUs (Intel Xeon).", "melt, quench and vibrations of the glass with PET-MAD, 6 runs (108 atoms): 1,511 to 1,806 s each on 4 vCPUs (AMD EPYC).", "r²SCAN relaxation of the glass in the DFT code, 6 runs (108 atoms): 99 to 429 s each on 16 vCPUs (AMD EPYC).", "levels of the glass in the DFT code, once with HSE06 and twice with dielectric-dependent PBE0, 6 runs (108 atoms): 391 to 631 s each on 16 vCPUs (AMD EPYC).", "melt and quench of the insulator on the channel with PET-MAD, 10 runs (285 atoms): 765 to 2,555 s each on 16 vCPUs (AMD EPYC, Intel Xeon).", "r²SCAN relaxation of the stack in the DFT code, 10 runs (375 atoms): 381 to 980 s each on 16 vCPUs (AMD EPYC, Intel Xeon)."]}